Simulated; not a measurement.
{"formula": "Tb2Ti2O5S2", "space_group": "I4/mmm", "property": "point defect", "of": {"defect": "Nb on Ti's site"}, "method": {"name": "HSE06 supercell at one k-point, with the atoms held where r²SCAN left them after a search in PBEsol, and corrected for its size", "program": "VASP 6.6.1, with our DFT code for the band gap and the permittivities, and pydefect 0.10.1 for the correction"}, "notes": ["Charges from +1 to −1 were calculated, in a supercell of 99 atoms whose images lie 11.3 Å apart. There, at one mean-value k-point, away from Γ, VASP relaxed ten defect structures with PBEsol, and then, with r²SCAN, the best at each charge that the defect held. A relaxation stops, often at its first step in the second functional, once it is predicted to gain under 4 meV more in the first or 8 meV in the second, and that gain is counted. One that runs out of steps may have up to 50 meV left. The size correction (after Kumagai and Oba) uses a static permittivity of 24 to 42 by axis.", "Only the nearest neighbours are listed, so longer bonds may be left out.", "The remaining notes are on the crystal's structure and ground state.", "Tb is calculated as trivalent, with its 4f electrons held in the core, so their moment and levels are left out. Its PAW file is pslibrary's, regenerated with an added f projector that was set by agreement with VASP.", "Tb's filled 4f level can really lie above the anions' bands, and narrow the gap greatly."], "caution": "Some of these results are doubtful; see the notes after them.", "values": {"host_band_gap_eV": 1.89, "stable_charges": [1, 0], "transition_levels": [{"charges": "+1/0", "above_valence_band_eV": null, "below_conduction_band_eV": null}]}, "structure": {"cell": {"a": 3.778, "c": 22.951}, "sites": [["Tb", "4e", 0, 0, 0.3339], ["Ti", "4e", 0, 0, 0.0783], ["O", "2a", 0, 0, 0], ["O", "8g", 0, 0.5, 0.099], ["S", "4e", 0, 0, 0.2046]], "relaxed_in": "r²SCAN", "starting_structure": "a measured one from the Crystallography Open Database"}, "ground_state": {"method": "r²SCAN", "program": "our DFT code", "energy_above_hull_meV_per_atom": 0, "magnetic_order_without_4f_moments": "none"}, "notes_on_the_results": {"notes": ["VASP then ran HSE06 on two of the defect's structures and on the perfect cell, with the atoms held. Those are the states that were stable in r²SCAN or might become so, with any other spin that lay lowest in PBEsol but that neither of the two could hold, and the hybrid hasn't tested any other charge. The valence-band top is the perfect cell's highest level, moved by r²SCAN's step from its k-point to the true top, and the gap of 1.9 eV is HSE06's by our DFT code. The 4f electrons of Tb are held in the core, so any band edge, level or trapping that they would bring is left out.", "A carrier is widely spread in the hybrid. In so small a cell its exchange with itself and the size correction then make its level too deep, so that isn't settled.", "As the Fermi level rises through the gap, the defect's charge goes from +1 to 0. (+1/0) isn't settled, and came out 1.71 eV above the valence-band top and 0.18 eV below the conduction-band bottom. No negative state was found to be stable in the gap.", "Counting from the valence-band top, the study from r²SCAN's energies, in the same gap, has (+1/0) shallow, under 0.01 eV from the conduction-band bottom by a hydrogen-like model.", "At a charge of +1, it has 5 O at 1.85 to 1.98 Å, where Ti had 5 O at 1.80 to 1.95 Å. At a charge of 0, with one unpaired electron and 57% of the atoms' spin on one Nb and four Ti, it has 5 O at 1.85 to 1.98 Å, where Ti had 5 O at 1.80 to 1.95 Å.", "At a charge of 0 a carrier has a wide orbital, which in so small a cell gains up to 0.09 eV too much by exchange with itself, so it may be bound that much less.", "Where Nb has a partly filled d or f shell, its levels are less sure, since its structures and spins come from semilocal functionals, and a hybrid too can misplace such a shell. At a charge of −1 the extra electrons spread widely from each of the search's usual starting structures that settled in PBEsol, whose conduction band lies too low. So four distorted starting structures were relaxed again at a k-point where that band lies 0.49 eV higher. None gave a settled structure with those electrons localised in the gap. A DX centre isn't ruled out.", "The remaining notes are on the crystal's structure and ground state.", "At its size, the gap in r²SCAN is typically 20 to 40% too narrow, by our tests, and can be under half the real one."], "on_the_method": {"known_error": "Twenty donors' levels were 0.13 eV from measured ones on average, but the eight deeper than 0.1 eV were 0.3 off and the worst 1.2."}}, "run_times": {"this_property": ["Our DFT code, r²SCAN single point (11 atoms, 72 k-points): 11 s on 4 vCPUs (AMD EPYC).", "Our DFT code, HSE06 single point with band energies (11 atoms, 147 k-points, bands at 1 k-point): 84 s on 16 vCPUs (AMD EPYC).", "Our DFT code, r²SCAN single point with band energies (11 atoms, 144 k-points, bands at 4 k-points): 11 s on 4 vCPUs (AMD EPYC).", "Our DFT code, r²SCAN DFPT Γ-point phonons, permittivity and Born charges with their ground state (11 atoms, 128 k-points, 512-point k-mesh for the field's response in a reduced basis, 1,536-point k-mesh for the sum of the electric susceptibility): 8.1 min on 16 vCPUs (AMD EPYC).", "pydefect, finite-size charge corrections, 13 runs: 2 to 4 s each on 4 vCPUs (AMD EPYC), summing to 35 s.", "Its runs, timed or not, include those on the perfect crystal, and the semilocal search for the defect's structures."]}}